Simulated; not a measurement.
{"formula": "RbAg2PO4", "space_group": "I-42m", "property": "orbital make-up of the electronic states", "method": {"name": "r²SCAN, with Löwdin's projections of the states", "program": "our DFT code", "known_error": "In our tests on 61 crystals, our DFT code and VASP agreed within 0.05 eV on a centre and 1 point on a share nine times in ten, but another choice of orbitals often changes a share by 10 to 60% of itself, and typically moves a centre by 0.1 eV, or by 0.3 for an early metal's d and 0.7 for a metal's p."}, "notes": ["Our DFT code projects the states on free atoms' orbitals, made orthogonal by Löwdin's method, and our own script averages over energy, so counts and shares are approximate.", "A shell's centre is the mean energy of the middle 80% of its filled states, over all its element's atoms, and its marks are the means around their 10% and 90% points. Its count includes its share of the bonds, so a formally empty shell has one too.", "What a shell has below the lowest energy that is counted, as in the 2s bands of N, O and F, is left out, so its count can be short.", "Energies are from the valence-band top, and states are counted down to −12 eV, or −17 for Rb 4p. A shell may have gaps between its marks, so its centre is a mean and needn't be a level. Weight in a distant band can pull a mark far out, and the centre too.", "The shares of the highest filled and the lowest empty state are means over any states that are degenerate with them. Those within 0.3 eV can differ, since a flatter band nearby can outweigh that state.", "These states are calculated without spin–orbit coupling, which would split Rb 4p.", "The remaining notes are on the crystal's structure and ground state.", "r²SCAN puts Cu's and Ag's filled d levels too high, so such a compound's gap is typically 0.8 to 1.5 eV too narrow, and can close."], "caution": "Some of these results are doubtful; see the notes after them.", "structure": {"cell": {"a": 5.77, "c": 7.187}, "sites": [["Rb", "2a", 0, 0, 0], ["Ag", "4d", 0, 0.5, 0.25], ["P", "2b", 0, 0, 0.5], ["O", "8i", 0.1565, 0.1565, 0.3772]], "relaxed_in": "r²SCAN", "starting_structure": "a calculated one, made by putting other elements into a structure from the Materials Project or the Crystallography Open Database and relaxing it with the learned potential PET-OMat"}, "values": {"filled_shells": {"Rb 4p": {"electrons_per_atom": 6.0, "centre_eV": -10.06, "lower_mark_eV": -10.2, "upper_mark_eV": -9.4}, "Ag 4d": {"electrons_per_atom": 9.9, "centre_eV": -2.16, "lower_mark_eV": -3.9, "upper_mark_eV": -1.1}, "P 3p": {"electrons_per_atom": 1.1, "centre_eV": -6.01, "lower_mark_eV": -6.5, "upper_mark_eV": -3.0}, "O 2p": {"electrons_per_atom": 5.1, "centre_eV": -3.84, "lower_mark_eV": -6.9, "upper_mark_eV": -1.1}}, "shares_within_0.3_eV_of_the_valence_band_top_percent": {"O 2p": 53, "Ag 4d": 45, "the rest": 2}, "shares_within_0.3_eV_of_the_conduction_band_bottom_percent": {"O 2p": 3, "Ag 4d": 3, "the rest": 94}, "shares_of_the_highest_filled_state_percent": {"O 2p": 55, "Ag 4d": 44, "the rest": 1}, "shares_of_the_lowest_empty_state_percent": {"Ag 4d": 3, "the rest": 97}}, "ground_state": {"method": "r²SCAN", "program": "our DFT code", "energy_above_hull_meV_per_atom": 0, "magnetic_order": "none"}, "notes_on_the_results": {"notes": ["The highest energy at which Rb 4p holds most of the states is −9.93 eV, and the next band begins 1.20 eV above that.", "The rest of the states lies in shells that aren't named, such as most elements' outer s, or in no orbital, as between the atoms. At the conduction-band bottom it is so large that the named shells are a poor description. Most metals' empty p shells aren't projected on, so their neighbours' counts and shares take in part of that weight."]}, "run_times": {"this_property": ["Our DFT code, r²SCAN single point with density of states (8 atoms, 6×6×6 k-mesh, 14×14×14 k-mesh for the density of states): 19 s on 16 vCPUs (AMD EPYC)."]}}